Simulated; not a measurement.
{"formula": "IrZnB", "space_group": "P2_1/m", "property": "relaxed structure and formation energy", "method": {"name": "r²SCAN", "program": "dft", "known_error": "On alloys and other crystals with few anions or none in our tests, it missed measured formation enthalpies by 0.05 eV per atom and volumes by 1.5% on average. Its competing phases and elements may have used any of our builds. Put on one zero, their energies agreed within 0.13 meV per atom in nine of ten, but about one magnetic run in fifty ended in another state."}, "notes": ["A learned potential took the relaxation's first steps, and DFT finished it. No distortion of lower symmetry was looked for, except any that an order of spins or orbitals brings, so the crystal may be unstable against one.", "The values with spin–orbit coupling rest on a further run, with no atom moved. All the others leave it out.", "The hull is built from a list of measured and predicted phases of these elements, in the same method. Most of those were relaxed by a learned potential and then loosely by DFT, which in a few left the potential's cell as it was.", "In our tests the cohesive energies of 22 transition metals missed by 0.4 eV per atom on average, and a compound carries its elements' errors in proportion.", "The states at the Fermi level are averaged over about 0.1 eV.", "The formation energy is relative to fcc Ir, hcp Zn and α-rhombohedral B.", "Our list of phases has no other structure of this formula, so none was compared."], "values": {"formation_energy_eV_per_atom": -0.28, "energy_above_hull_meV_per_atom": 33, "cohesive_energy_eV_per_atom": 5.21, "band_gap_eV": 0.0, "states_at_fermi_level_per_eV_per_atom": 0.31, "unenhanced_sommerfeld_coefficient_mJ_per_K2_per_mol_of_atoms": 0.72, "density_g_per_cm3": 12.52, "volume_Å3_per_atom": 11.87, "magnetic_order": "none", "formation_energy_with_spin_orbit_eV_per_atom": -0.272, "band_gap_with_spin_orbit_eV": 0.0, "states_at_fermi_level_with_spin_orbit_per_eV_per_atom": 0.31, "dimensions_of_bonding": 3, "is_polar": false, "nearest_neighbours_Å": {"B–B": 1.92, "Ir–B": 2.16, "Zn–B": 2.32}, "neighbours": {"Ir": "4 B (2 at 2.16, 1 at 2.20 and 1 at 2.24 Å), 4 Zn (1 at 2.64, 1 at 2.65 and 2 at 2.67 Å) and 4 Ir (2 at 2.73 and 2 at 2.90 Å)", "Zn": "1 B at 2.32 Å, 6 Zn (2 at 2.62, 2 at 2.65 and 2 at 2.90 Å) and 4 Ir (1 at 2.64, 1 at 2.65 and 2 at 2.67 Å)", "B": "2 B at 1.92 Å (98° apart), 4 Ir (2 at 2.16, 1 at 2.20 and 1 at 2.24 Å) and 1 Zn at 2.32 Å"}, "lowest_mixture_of_other_formulas": [{"formula": "Ir2ZnB2", "space_group": "I4/mmm", "share_of_atoms": 0.75, "formation_energy_eV_per_atom": -0.353, "structure_is_from": "the Materials Project"}, {"formula": "Ir2Zn11", "space_group": "I-43m", "share_of_atoms": 0.217, "formation_energy_eV_per_atom": -0.225, "structure_is_from": "the Materials Project"}, {"formula": "B", "share_of_atoms": 0.033}], "energy_above_that_mixture_meV_per_atom": 33}, "structure": {"cell": {"a": 4.204, "b": 2.899, "c": 5.922, "beta": 99.33}, "sites": [["Ir", "2e", 0.1779, 0.25, 0.1708], ["Zn", "2e", 0.7392, 0.25, 0.4445], ["B", "2e", 0.6452, 0.25, 0.0483]], "relaxed_in": "r²SCAN", "before_relaxation": {"source": "a calculated one from the Alexandria database", "space_group": "P2_1/m", "cell": {"a": 4.242, "b": 2.917, "c": 5.977, "beta": 99.33}, "sites": [["Ir", "2e", 0.1778, 0.25, 0.1699], ["Zn", "2e", 0.7384, 0.25, 0.4427], ["B", "2e", 0.6442, 0.25, 0.0478]]}}, "notes_on_the_results": {"notes": ["No lower state came from starting with parallel spins."]}, "run_times": {"relaxation_and_ground_state": ["The learned potential PET-MAD, first guess at the structure, which DFT may not use (6 atoms): 16 s on 4 vCPUs (AMD EPYC).", "r²SCAN single point, 5 runs (6 atoms): from 6 s (420 k-points, light settings) to 22 s (1,260 k-points) on 4 vCPUs (AMD EPYC), summing to 59 s.", "r²SCAN relaxation (6 atoms, 540 k-points, 6 steps): 11 s on 16 vCPUs (AMD EPYC).", "r²SCAN single point with band energies (6 atoms, 600 k-points, bands at 816 k-points): 9 s on 16 vCPUs (AMD EPYC).", "r²SCAN single point with density of states (6 atoms, 252 k-points, 2,016-point k-mesh for the density of states): 9 s on 16 vCPUs (AMD EPYC).", "r²SCAN+SOC single point with density of states (6 atoms, 252 k-points, 2,016-point k-mesh for the density of states): 20 s on 16 vCPUs (AMD EPYC).", "Together these used 18 vCPU-minutes."]}}